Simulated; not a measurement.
{"formula": "LiNd2HO3", "space_group": "Immm", "property": "elastic stiffness", "method": {"name": "r²SCAN, from the stresses under strains of about 1% with the atoms relaxed, at 0 K", "program": "our DFT code", "known_error": "In our tests of r²SCAN on semiconductors and insulators without moments, the bulk modulus was typically 6% from the measured one (167 crystals), and the shear modulus 4%, mostly too high (57)."}, "notes": ["The constants are the independent ones, in Voigt's notation, with x along a and y in the plane of a and b.", "The first three moduli are a polycrystal's, as Hill's means of Reuss's and Voigt's bounds, and they give the sound speeds and the Debye temperature. The hydrostatic bulk modulus is a single crystal's, in the limit of zero pressure. The minimum conductivity is Cahill's estimate of what vibrations alone would carry in the same solid fully disordered, at high temperature, and isn't the crystal's.", "An elastically stable crystal can still have unstable vibrations.", "With 4f held in the core, any softening from those electrons' order or their response to a strain is left out. In our tests on 19 such crystals of trivalent lanthanides, eight of them elements, the bulk modulus was typically 4% from the measured one.", "The remaining notes are on the crystal's structure and ground state.", "Nd is calculated as trivalent, with its 4f electrons held in the core, so their moment and levels are left out. Its PAW file is pslibrary's, regenerated with an added f projector that was set by agreement with VASP.", "The gap in r²SCAN is usually too narrow, but the 4f levels that are left out, above all Pr's and Tb's, can really lie inside a wide gap, and make the real one narrower still."], "values": {"bulk_modulus_GPa": 146, "shear_modulus_GPa": 95.0, "young_modulus_GPa": 234, "poisson_ratio": 0.23, "elastically_stable": true, "elastic_constants_GPa": {"C11": 305, "C12": 46.8, "C13": 89.3, "C22": 278, "C23": 84.3, "C33": 294, "C44": 101, "C55": 79.8, "C66": 81.2}, "density_g_per_cm3": 7.02, "hydrostatic_bulk_modulus_GPa": 146, "bulk_modulus_bounds_GPa": [146, 146], "shear_modulus_bounds_GPa": [93.8, 96.2], "universal_anisotropy_index": 0.14, "bulk_over_shear_modulus": 1.54, "young_moduli_along_x_y_z_GPa": [276, 252, 249], "linear_compressibilities_along_x_y_z_per_TPa": [2.31, 2.61, 1.95], "longitudinal_sound_speed_km_per_s": 6.23, "transverse_sound_speed_km_per_s": 3.68, "mean_sound_speed_km_per_s": 4.07, "debye_temperature_K": 535, "minimum_lattice_thermal_conductivity_W_per_m_K": 1.5}, "structure": {"cell": {"a": 3.488, "b": 3.685, "c": 12.669}, "sites": [["Li", "2a", 0, 0, 0], ["Nd", "4i", 0, 0, 0.3642], ["O", "2d", 0.5, 0, 0.5], ["O", "4i", 0, 0, 0.176], ["H", "2b", 0, 0.5, 0.5]], "relaxed_in": "r²SCAN", "starting_structure": "a calculated one from the Materials Project"}, "ground_state": {"method": "r²SCAN", "program": "our DFT code", "energy_above_hull_meV_per_atom": 0, "magnetic_order_without_4f_moments": "none"}, "run_times": {"this_property": ["Our DFT code, r²SCAN relaxation in a fixed cell for the elastic constants, 6 runs (7 atoms, 240 k-points, 4 steps): 15 to 17 s each on 4 vCPUs (AMD EPYC), summing to 99 s."]}}